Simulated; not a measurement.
{"formula": "SrAl2GeO6", "space_group": "C2/c", "property": "point defect", "of": {"defect": "F on O's site", "site": ["O", "8f", 0.179, 0.0229, 0.0849]}, "method": {"name": "r²SCAN supercell at one k-point, searched from several starting structures in PBEsol, corrected for its size, and set against HSE06's band edges", "program": "VASP 6.6.1, with our DFT code for the band edges and the permittivity, and pydefect 0.10.1 for the correction"}, "notes": ["The remaining notes are on the crystal's structure and ground state.", "The gap in r²SCAN is typically 20 to 30% too narrow, by our tests."], "caution": "Some of these results are doubtful; see the notes after them.", "structure": {"cell": {"a": 9.625, "b": 10.931, "c": 5.618, "beta": 110.07}, "sites": [["Sr", "4e", 0, 0.1542, 0.25], ["Al", "8f", 0.2362, 0.08, 0.8419], ["Ge", "4e", 0, 0.6947, 0.25], ["O", "8f", 0.0779, 0.3739, 0.0439], ["O", "8f", 0.1354, 0.2117, 0.698], ["O", "8f", 0.179, 0.0229, 0.0849]], "relaxed_in": "r²SCAN", "starting_structure": "a calculated one from the Alexandria database"}, "values": {"host_band_gap_eV": 5.61, "stable_charges": [1, 0], "further_charges_may_be_stable": true, "transition_levels": [{"charges": "+1/0", "above_valence_band_eV": 4.29, "below_conduction_band_eV": 1.33, "kind": "electron localised at the defect"}], "formation_energy_with_fermi_level_at_valence_band_top_eV": {"+1": -1.91, "0": 2.38, "-1": 8.21}, "formation_energy_with_fermi_level_in_mid_gap_eV": 0.9, "growth_for_these_energies": {"favours_the_defect": "most", "chemical_potentials_from_elements_at_0_K_eV": {"F": -4.31, "O": -2.86}, "in_equilibrium_with": ["the phases into which the crystal would decompose, in its place", "elemental Ge", "solid SrAl₁₂O₁₉ from the Materials Project", "solid Sr₂Al₂GeO₇ (structure by analogy)", "solid Sr₃Al₂Ge₄O₁₄ from our own calculations", "solid SrF₂ from the Materials Project"]}, "unpaired_electrons": {"+1": 0, "0": 1}, "capture_of_a_carrier": {"charge_before": 0, "captures": "hole", "zero_phonon_line_eV": 4.29, "relaxation_energy_eV": 2.21, "mean_phonon_energy_meV": 57, "huang_rhys_factor": 38.8, "classical_barrier_to_nonradiative_capture_eV": 0.49, "emission_peak_if_radiative_eV": 2.07, "emission_width_at_300_K_eV": 0.93}}, "ground_state": {"method": "r²SCAN", "program": "our DFT code", "energy_above_hull_meV_per_atom": 60, "magnetic_order": "none"}, "notes_on_the_results": {"notes": ["Charges from +1 to −1 were calculated, in a supercell of 80 atoms whose images lie 10.2 Å apart. There, at one mean-value k-point, away from Γ, VASP relaxed 13 defect structures with PBEsol, and then, with r²SCAN, the best at each charge that the defect held. A relaxation stops, often at its first step in the second functional, once it is predicted to gain under 4 meV more in the first or 8 meV in the second, and that gain is counted. One that runs out of steps may have up to 50 meV left. The size correction (after Kumagai and Oba) uses a static permittivity of 6.3 to 8.3 by axis. Of three sites it is on the one that is lowest at a charge of +1, by 0.16 and 0.26 eV in PBEsol. Its other charges were started only there, and on another site its levels may differ.", "Aligned by the mean electrostatic potential, HSE06's valence-band top lies 0.83 eV below r²SCAN's, and its conduction-band bottom 0.29 eV above r²SCAN's, whose gap is 4.49 eV with the supercell's settings. Unless it is said below, a deep level stays put while those edges move, so its depth changes by that edge's shift.", "At the level (+1/0) the electron is localised on and around one Ge (one with 4 O neighbours). Its energy is taken from the orbital that it fills, in the distorted cell with that orbital empty, since r²SCAN would spread it out, and moves with the conduction-band bottom from r²SCAN to HSE06. It isn't known whether the defect can turn negative, since no starting structure put a second electron into the first one's distortion.", "At a charge of +1, it has 2 Al at 1.84 Å, where O had 2 Al at 1.76 Å. At a charge of 0 the defect has the localised electron. 41% of its orbital is on one Ge, with 40% in all on two O nearby. The Ge's 4 bonds to O, of 1.75 to 1.77 Å, lengthen by between 0.08 and 0.18 Å. The Ge moves 0.35 Å relative to those neighbours.", "At a charge of −1 it or the atoms near it can rearrange, but the best such structure that was found misses being stable by 0.22 eV where it comes nearest: it has 2 Al at 1.80 to 2.10 Å and 2 Sr at 2.69 Å, where O had 2 Al at 1.76 Å and 2 Sr at 2.64 to 2.83 Å, and lies 0.5 Å off the site, and one Ge atom has moved 0.8 Å towards the defect's site.", "These energies put the crystal 60 meV per atom above its competing phases of other formulas, so it is taken as level with them, which narrows the chemical potentials' range or fixes them.", "At a charge of 0 the defect can capture a hole from the valence-band top, which frees 4.29 eV. The atoms then move, by 5.4 amu^½ Å in mass-weighted distance, and give 2.21 eV to phonons, so the emission peaks at 2.07 eV. Of that relaxation, 0.39 eV is the correction for the cell's size, mostly for the ions' polarisation beyond it. The motion and its forces are only those within the cell. By the forces that set off that motion, the phonons' mean energy is 57 meV, and so the Huang–Rhys factor is 39. That makes the band 0.84 eV wide at half its height in the cold, and 0.93 eV at 300 K. The two states' parabolas cross 0.49 eV up, which is the classical barrier to capture without light. Any error in HSE06's gap passes into these energies. Stiff modes rule the phonons' mean energy, so the Huang–Rhys factor is a lower bound. The hole is taken from its band's edge, though by this method it first traps itself in this crystal, by 0.72 eV, which would lower the zero-phonon line by as much. In our tests in GaN, this method's emission peaks were 0.15 to 0.9 eV too low.", "By this method an electron also traps itself in the perfect crystal, by 0.81 eV, so no more than the rest of its depth binds it to the defect.", "F₂ and O₂ are taken as no richer than at 1000 K and 1 bar, and all else is at 0 K. With the Fermi level less than 1.91 eV above the valence-band top its energy is below zero, so it would form until it had pushed the Fermi level back. No growth is in equilibrium with so unstable a crystal. Its own atoms' chemical potentials are on average 0.06 eV higher than those that are used, and one element's may be many times that, which would shift the formation energies, but not the levels.", "Only the nearest neighbours are listed, so longer bonds may be left out. HSE06 often makes so wide a gap too narrow, by a few tenths of an eV or, in the widest, by over 2 eV, so levels may lie further from one edge or both than is given, and one just inside the true gap may be missed. The edges' error also passes into the formation energies of charged states, and of those with a shallow or localised carrier."], "on_the_method": {"known_error": "Twenty donors' levels were 0.15 eV from measured ones on average, but the seven deeper than 0.1 eV were 0.4 off and the worst 1.4; formation energies were 0.5 eV off for Schottky and Frenkel pairs, nearly all in halides, and a like calculation of neutral oxygen vacancies was 0.8 eV off."}}, "run_times": {"this_property": ["Our DFT code, r²SCAN single point (20 atoms, 36 k-points): 25 s on 4 vCPUs (Intel Xeon).", "Our DFT code, HSE06 single point (20 atoms, 24 k-points): 62 s on 16 vCPUs (Intel Xeon).", "Our DFT code, r²SCAN single point with band energies (20 atoms, 75 k-points, bands at 4 k-points): 32 s on 4 vCPUs (Intel Xeon).", "Our DFT code, r²SCAN DFPT Γ-point phonons, permittivity and Born charges with their ground state (20 atoms, 36 k-points, further k-points of its own for the field's response): 82 s on 16 vCPUs (Intel Xeon).", "pydefect, finite-size charge corrections, 17 runs: 2 to 3 s each on 4 vCPUs (AMD EPYC), summing to 35 s.", "Its runs, timed or not, include those on the perfect crystal, and any on an element, but not those behind its hull of competing phases."]}}